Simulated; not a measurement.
{"step": "Al(CH3)I* → AlI* + CH3*", "face": "Mo(321)", "about": "Part of a network of reactions for the thermal atomic layer deposition of Mo on itself. The slab was cut from the crystal at rev-vdW-DF2's lattice (a = 3.149 Å), and is 8.2 Å thick, with its lowest 45% of atoms held. It has narrow (110) terraces, between close-packed steps. In rev-vdW-DF2's tests of this slab with Cl, CO and an adatom, a finer k-mesh than the energies' moved an energy of adsorption by up to 0.02 eV (0.9%), a wider cell (where the site was the same) by 0.010 eV (0.5%), and more held layers by 0.007 eV (0.4%), where the percentages are of those energies' mean size.", "method": "Plane-wave PAW DFT in our DFT code. rev-vdW-DF2 made the structures and vibrations, from starts that learned potentials proposed, and r²SCAN+rVV10, optB88-vdW and RPBE are single points on those structures. optB88-vdW is close kin to rev-vdW-DF2, so their agreement shows little, and RPBE has no dispersion, so it binds large fragments too weakly. A star marks what is adsorbed. Each fragment is alone in its cell on a clean face, where a film that grows is crowded and rough. Energies are electronic, with no zero-point energy unless they say so. The slab is Mo66, with its lowest 30 atoms held, in a cell of 1.11 nm² by 25 Å, with a dipole correction. Its k-mesh is 2×2 shifted for structures and 3×3 for energies, which are extrapolated from a Gaussian smearing of 0.2 eV. Each energy had a search for lower electronic states. rev-vdW-DF2's also tested for a magnet, and the other methods have spin only where it found one. Wavenumbers are with the slab held still, so by the reduced mass the stretch of a bond to one of its atoms is too low, by up to about half where that atom is much the lighter. Reactants and products are each at their lowest found, and apart, from runs that aren't among those timed here. Atoms count as bonded within 1.22 times the sum of their covalent radii plus 0.1 Å, and hollows of different stacking aren't told apart.", "search": "The learned potential PET-MAD began 36 scans and 80 guesses with the bonds half made, and refined the lowest, which it also tried at 24 other places. DFT tried 1 of the lowest paths, and a lower one may exist. Moves between sites and conformers are taken to be faster than the step. One calculator jumped between all these structures, which is the likely cause of any warning on its trajectory's energy.", "known_errors": ["Against 15 barriers of small molecules on Ru, Rh, Ir and NiAl, derived from measurements (three are those of functionals that match molecular beams, one of them RPBE), the mean absolute error was 0.41 eV (46% of the mean size) in rev-vdW-DF2, 0.50 (55%) in r²SCAN+rVV10, 0.35 (39%) in optB88-vdW and 0.16 (18%) in RPBE. On average rev-vdW-DF2 put the 7 from the gas 0.56 eV (77%) too low, the 5 splittings on the surface 0.29 eV (31%) too low and the 3 recombinations 0.28 eV (22%) too high. In rev-vdW-DF2, 29 differences between them of over 0.2 eV (0.87 on average) were 58% off, and 86% had the right sign. So rev-vdW-DF2 missed our pass mark (0.2 eV and 25%, with differences under 50% off and 85% right in sign). RPBE met it. Trends between faces are barely tested. No measured case had a halogen, a precursor or a large ligand, or was on Mo or a silicide.", "In all 26 whole reactions that were checked against tabulated enthalpies (of metal halides, carbonyls and RuO₄), all four methods put the way from the gaseous precursor to the film too far uphill, by a mean 1.6 to 1.9 eV a molecule (47% to 57% of the mean size). Their spread doesn't show this error, and how it's shared among the steps is unknown.", "A random 162 steps were searched again on PET-MAD alone, about three times as hard and from another seed. In rev-vdW-DF2 its top was over 0.1 eV lower (about 14% of a typical barrier) in 24, and that much higher in 11. Only 10 of the lower ones were converged saddles that lead to the products, and those were at most 0.5 eV lower.", "As a test of the program alone, VASP made r²SCAN+rVV10 single points on the same structures for 1099 steps of smaller fragments without spin. Its barriers differed from our DFT code's by a mean 0.004 eV (0.6% of their mean size), and by at most 0.03."], "outcome": "On the lowest proposed path DFT found no saddle, and its start relaxed straight to the products. The top is no stationary point: DFT relaxed it with its reacting coordinates held where PET-MAD's path was highest, and with springs on any other bond within the adsorbate that was about to part.", "rates": {"about": "By transition-state theory, at kT/h over the highest in free energy of the top and the two sides, with no tunnelling, diffusion or count of equivalent paths. Where two fragments meet, a constant is per site, and is to be multiplied by both coverages. The adsorbate's atoms vibrate harmonically on a rigid slab, with imaginary modes and those under 50 cm⁻¹ raised to that, which understates the entropy of what is loosely bound.", "°C": [200, 300, 400], "backward": {"rev-vdW-DF2_zero_point_change_to_the_top_eV": -0.01, "rev-vdW-DF2_prefactor_over_the_top_at_300_°C_per_s": "2.8e+12", "log10_rate_constant_per_s": {"rev-vdW-DF2": [1.4, 3.3, 4.7], "r²SCAN+rVV10": [0.5, 2.6, 4.1], "optB88-vdW": [1.2, 3.2, 4.5], "RPBE": [0.5, 2.6, 4.1], "range": [0.9, 0.7, 0.6], "range_without_RPBE": [0.9, 0.7, 0.6]}}}, "in_rev-vdW-DF2": {"apart": {"AlI*": "Al to 6 Mo; I to 2 Mo", "CH3*": "C to 2 Mo"}, "along_the_path": {"top": {"eV_against_the_top_on_the_structures_mesh": 0.0, "parting_Al1–C2_Å": 2.67, "bonded": "Al to 6 Mo; C to 2 Mo; H to 1 Mo; I to 2 Mo"}, "after": {"eV_against_the_top_on_the_structures_mesh": -1.03, "parting_Al1–C2_Å": 4.88, "bonded": "Al to 6 Mo; C to 2 Mo; H to 1 Mo; I to 2 Mo"}}, "at_the_top": {"bonds_to_the_slab_Å": {"Al1–Mo(s)": [2.54, 2.55, 2.77, 2.83, 3.08, 3.16], "C2–Mo(s)": [2.34, 2.51], "H3–Mo(s)": [2.05], "I6–Mo(s)": [2.94, 2.95]}, "own_bonds_Å": {"C2–H3": 1.15, "C2–H4": 1.1, "C2–H5": 1.11, "Al1–I6": 2.77}, "bader_charge_e": -0.15, "bader_charges_e": {"Al1": 0.96, "C2": -0.46, "H3": -0.08, "H4": 0.02, "H5": -0.02, "I6": -0.56}, "work_function_eV": {"clean": 4.45, "with_it": 4.08}, "d_band_centre_of_the_bonded_atoms_when_clean_eV": -0.19, "largest_move_of_a_slab_atom_Å": 0.14, "wavenumbers_cm-1": "44i 44 47 102 130 148 241 252 327 366 591 704 1270 1288 1416 2392 2860 2940", "structure_Å": "Al1 0.00 0.00 0.74; C2 2.08 1.42 1.62; H3 2.72 2.34 1.91; H4 2.67 0.62 2.11; H5 1.20 1.60 2.26; I6 -1.70 -1.14 2.61; Mo(s) 0.97 -1.61 -1.37; Mo(s) -1.10 0.27 -1.54; Mo(s) -0.12 2.70 -0.75; Mo(s) 1.98 0.84 -0.64; Mo(s) -1.06 -2.47 0.07; Mo(s) -3.04 -0.49 0.07; Mo(s) 2.84 3.23 0.06"}}, "notes": ["Al(CH3)I* has no energy, as it relaxed to Al(CH3)* + I*."], "run_times": ["a search for a fragment's poses with the learned potential PET-MAD (72 atoms): 566 s on 16 vCPUs (Intel Xeon).", "a search for a step's saddles with the learned potential PET-MAD (72 atoms): 1,697 s on 16 vCPUs (AMD EPYC).", "rev-vdW-DF2 search for a saddle and its ends in our DFT code, with the learned potential PET-MAD choosing the steps (72 atoms): 447 s on 16 vCPUs (AMD EPYC).", "rev-vdW-DF2 relaxation of a slab in our DFT code (66 atoms): 29 s on 16 vCPUs (AMD EPYC).", "rev-vdW-DF2 single point on a slab in our DFT code, with a search for lower electronic states, 3 runs (66 to 72 atoms): 16 to 353 s each on 16 vCPUs (AMD EPYC, Intel Xeon).", "r²SCAN+rVV10 single point on a slab in our DFT code, with a search for lower electronic states, 2 runs (66 to 72 atoms): 117 to 232 s each on 16 vCPUs (AMD EPYC).", "optB88-vdW single point on a slab in our DFT code, with a search for lower electronic states, 2 runs (66 to 72 atoms): 36 to 178 s each on 16 vCPUs (AMD EPYC, Intel Xeon).", "RPBE single point on a slab in our DFT code, with a search for lower electronic states, 2 runs (66 to 72 atoms): 34 to 71 s each on 16 vCPUs (AMD EPYC, Intel Xeon).", "rev-vdW-DF2 force constants of an adsorbate by finite differences in our DFT code (72 atoms): 797 s on 16 vCPUs (AMD EPYC)."]}